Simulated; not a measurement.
{"formula": "Ga2Sn2S5", "space_group": "Pna2_1", "property": "relaxed structure and ground state", "method": {"name": "BEEF-vdW", "program": "VASP 6.6.1", "in_general": "The crystal is relaxed with density functional theory in VASP, a plane-wave PAW code, using BEEF-vdW, a nonlocal van der Waals functional that was trained on molecules, solids and surfaces, with spin. DFT starts from a learned potential's guess (PET-MAD or PET-OMat) where that lies near the starting structure, and from the starting structure too where the guess goes far. A few collinear magnetic orders are tried wherever a moment survives, and the relaxation keeps the starting symmetry unless such an order lowers it. All this is at 0 K, for perfectly ordered crystals, without zero-point energy, spin–orbit coupling or a Hubbard U. VASP gives the energies, forces and stresses, and our own optimiser moves the atoms and the cell, with the stress corrected for the finite cutoff."}, "structure": {"cell": {"a": 12.811, "b": 6.436, "c": 11.166}, "sites": [["Ga", "4a", 0.1823, 0.1561, 0], ["Ga", "4a", 0.231, 0.6473, 0.1659], ["Sn", "4a", 0.0215, 0.4505, 0.527], ["Sn", "4a", 0.0365, 0.0442, 0.2959], ["S", "4a", 0.0081, 0.1417, 0.0592], ["S", "4a", 0.061, 0.6441, 0.2415], ["S", "4a", 0.1738, 0.9829, 0.8157], ["S", "4a", 0.2135, 0.4902, 0.6419], ["S", "4a", 0.2279, 0.4962, 0.9804]], "relaxed_in": "BEEF-vdW", "starting_structure": "a measured one from the Crystallography Open Database", "before_relaxation": {"space_group": "Pna2_1", "cell": {"a": 12.41, "b": 6.22, "c": 10.88}, "sites": [["Ga", "4a", 0.1804, 0.145, 0], ["Ga", "4a", 0.2321, 0.6374, 0.1695], ["Sn", "4a", 0.0212, 0.4455, 0.527], ["Sn", "4a", 0.0452, 0.0508, 0.3004], ["S", "4a", 0.0031, 0.138, 0.0578], ["S", "4a", 0.0595, 0.6377, 0.246], ["S", "4a", 0.1711, 0.964, 0.8156], ["S", "4a", 0.2142, 0.4879, 0.6471], ["S", "4a", 0.2271, 0.4934, 0.9778]]}}, "values": {"volume_Å3_per_atom": 25.58, "density_g_per_cm3": 3.88, "formation_energy_eV_per_atom": -0.628, "band_gap_eV": 1.91, "least_direct_gap_eV": 2.0, "magnetic_order": "none"}, "measured": ["Measured at an unlisted temperature: a = 12.410 Å, b = 6.220 Å and c = 10.880 Å (Acta Crystallographica C 39, 814, 1983; COD 2020143). The relaxed volume is 9.6% larger. In the measured cell, the relaxed fractional coordinates put every atom within 0.13 Å of its measured place."], "notes_on_the_results": {"notes": ["Relaxed Ga₂Sn₂S₅: space group Pna2_1, 36 atoms in the primitive cell, 25.58 Å³ per atom, 3.88 g/cm³", "Neighbours: Ga1 and Ga2 have 4 S at 2.28 to 2.34 Å [GaS₄ tetrahedron, angles 101 to 118°]. Sn1 and Sn2 have 4 S (3 at 2.66 to 2.79 and 1 at 3.22 to 3.26 Å) [SnS₄, all to one side, with angles of 74 to 160°; more S from 3.46 Å]. S1 has 1 Ga at 2.33 Å and 3 Sn (1 at 2.68, 1 at 2.74 and 1 at 3.22 Å). S2 has 1 Ga at 2.34 Å and 2 Sn at 2.66 and 2.69 Å. S3 and S4 have 2 Ga at 2.32 to 2.34 Å (110 to 113° apart) and 1 Sn at 2.71 to 2.79 Å. S5 has 2 Ga at 2.28 and 2.29 Å (109° apart) and 1 Sn at 3.26 Å. The shortest Ga–Sn distance is 3.64 Å, Sn–Sn 3.68 Å and Ga–Ga 3.72 Å.", "Formation energy: −0.628 eV per atom, from α-Ga (space group Cmce), grey Sn (space group Fd-3m) and orthorhombic S₈ (space group Fddd).", "Magnetism: no moments survive from a start with parallel spins.", "Band gap (BEEF-vdW): 1.91 eV, indirect, from Γ to a point near k = (0.5, 0.35, 0.03). The least direct gap is 2.00 eV, at a point near k = (0, 0.28, 0). Here k is in the reciprocal axes of the conventional cell."]}, "run_times": {"this_calculation": ["The learned potential PET-MAD, first guess at the structure, which DFT may not use (36 atoms): 17 s on 4 vCPUs (AMD EPYC).", "VASP, BEEF-vdW single point, 2 runs (36 atoms): 4.8 min (8 k-points, spin-polarised, light settings) and 7.2 min (24 k-points) on 32 vCPUs.", "The learned potential PET-OMat, finite-difference Hessian to precondition DFT's relaxation (36 atoms): 22 s on 4 vCPUs (AMD EPYC).", "VASP, BEEF-vdW relaxation (36 atoms, 8 k-points, 3 steps): 14 min on 32 vCPUs (AMD EPYC).", "VASP, BEEF-vdW single point with band energies (36 atoms, 12 k-points, bands at 97 k-points): 31 min on 32 vCPUs (AMD EPYC).", "Together these used 30 vCPU-hours."]}}